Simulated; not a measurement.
{"formula": "Ta4WMn5", "space_group": "P4/mmm", "property": "optical response and colour of a metal", "method": {"name": "r²SCAN", "program": "dft", "known_error": "In our tests on 21 metals, its reflectance near 633 nm missed the measured one by 4 percentage points in the median, but by 19 to 28 in copper, TiN and AuAl₂, and in an earlier test by 38 in VN."}, "notes": ["The spectrum is that of independent particles, without local fields or spin–orbit coupling. The free electrons' damping isn't calculated, but taken as 0.1 eV. The transitions between bands are smeared by 0.1 eV, and their lifetimes, which would smooth peaks and dips, are left out.", "A reflectance is a flat surface's at normal incidence, and the colour is that of its mirror reflection in daylight. They and ε are means over polarisations. The film is free-standing and has that mean ε, and the sunlight is AM1.5G. The sphere is far smaller than the wavelength, and a value for a range is a mean over photon energy.", "The lowest plasmon is taken as the first energy at which ε₁ rises through zero with an ε₂ under 2, or under 5 if that zero is sharp. The strongest peak of energy loss can lie far higher. Over 8 eV ε₁ often grazes zero, so the plasmon can be many eV wide, and another zero could have counted. Its energy hasn't been tested against measurement."], "structure": {"cell": {"a": 3.031, "c": 15.167}, "sites": [["Ta", "2g", 0, 0, 0.1992], ["Ta", "2g", 0, 0, 0.3997], ["W", "1a", 0, 0, 0], ["Mn", "1d", 0.5, 0.5, 0.5], ["Mn", "2h", 0.5, 0.5, 0.0961], ["Mn", "2h", 0.5, 0.5, 0.2978]], "relaxed_in": "r²SCAN", "starting_structure": "a calculated one from the Alexandria database"}, "values": {"unscreened_plasma_energy_of_free_electrons_eV": 4.06, "least_unscreened_plasma_energy_over_polarisations_eV": 3.33, "polarisation_of_plasmon_and_onset": "across c", "lowest_plasmon_eV": 23.23, "interband_onset_eV": null, "reflectance_percent": {"450 nm": 59, "550 nm": 60, "633 nm": 59, "650 nm": 59}, "permittivity_at_633_nm": {"ε1": 20, "ε2": 38}, "interband_ε2": {"0.5 eV": 19, "0.75 eV": 12, "1 eV": 17, "1.25 eV": 23, "1.5 eV": 28, "2 eV": 38, "3 eV": 30, "5 eV": 17}, "colour_CIELAB": {"L*": 82, "a*": 0, "b*": 1, "C*": 1}, "sunlight_absorbed_by_an_opaque_piece_percent": 43, "daylight_through_a_10_nm_film_percent": 10, "width_of_hyperbolic_range_eV": 0.0, "absorption_of_a_small_sphere_in_water_um2_per_um3": {"400 to 700 nm": 7.1, "700 to 1350 nm": 2.3}, "mean_interband_ε2_from_800_to_2500_nm": 19}, "ground_state": {"method": "r²SCAN", "program": "dft", "energy_above_hull_meV_per_atom": 62, "magnetic_order": "none"}, "notes_on_the_results": {"notes": ["The free electrons' plasma energy is 4.06 eV (4.4 across c and 3.3 along c). The plasmon is given for light polarised across c, where the crystal conducts best. That polarisation's ε₁ first rises through zero at 0.69 eV, but with an ε₂ of 16 that is too damped to count as a plasmon. The lowest zero that is sharp, or has little loss, is the plasmon at 23.23 eV.", "Up to 8 eV, the mean ε₂ of the transitions between bands has a local peak of 40 at 2.1 eV. For light polarised across c, the ε₂ of the transitions between bands is already over 1 at 0.3 eV, the lowest energy that is looked at, so no onset is given. A clear window, in which it stays under 1 just above the plasmon, is looked for only where the plasmon lies under 5 eV.", "Between 0.5 and 5 eV, a small sphere of it in water absorbs with its most prominent peak at 0.71 eV, where its cross-section for each volume is 4.3 μm² per μm³ and ε is −2.9 + 17i for the polarisation that absorbs most. By 5 eV that cross-section has risen further, to 32. The sphere's plasmon needs ε₁ near −3.5 and a small ε₂.", "From 3.19 eV to 3.29 eV, ε₁ is negative for one polarisation and positive for another. But to count as hyperbolic it has to be larger in size than ε₂ in both, and no such range is 0.05 eV wide. Within that stretch it comes nearest at 3.24 eV, where ε is −2.7 + 27i across c and 0.13 + 25i along c."]}, "run_times": {"this_property": ["r²SCAN single point with independent-particle optics (10 atoms, 392 k-points, 166 bands, k·p interpolation between the k-points): 4.9 min on 4 vCPUs (Intel Xeon)."]}}